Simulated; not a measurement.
{"subject": "Segregation of F to the coincidence interface of Cu(111) with two sheets of graphene", "series": ["Guests at the coincidence interface of Cu(111) with two sheets of graphene, in which the guest changes", "F at the interfaces of Cu (fcc), in which the other material or the faces that meet changes"], "method": "Plane-wave PAW r²SCAN+rVV10, at a cutoff of 570 eV, with no spin–orbit coupling, zero-point energy or entropy. The periodic cell has 136 sites and one guest for every 0.66 nm² of the interface, 8.7 Å from its images. Its size is fixed, and its second interface, whose atoms are held, is 15.5 Å away across the Cu. The learned potential PET-MAD proposed forms at the interface from 64 starts. r²SCAN+rVV10 relaxed 9 of those forms, mostly the likeliest to be lowest. The perfect crystal, in a cell of 108 sites, was searched likewise. The starts had the guest both on sites and in holes, and an atom that it replaces goes to the perfect crystal. A guest beside a vacancy wasn't tried, and a large one may lie lower there. Nor was it tried on the sites of the C or inside that, where it may lie lower. Relaxations ran to 0.015 eV/Å, looser than the program's default, on 6 k-points with a Gaussian smearing of 0.25 eV. Each energy is a single point on 36 k-points, at a smearing of 0.15 eV, with a search for lower electronic states, extrapolated to no smearing. In those the program solves a few k-points and interpolates to the rest, which isn't its default, and the search's trials take a coarser mesh. The other cells' meshes are about as dense. The other methods are such single points on r²SCAN+rVV10's lowest structures, scaled to their own volume of Cu: rev-vdW-DF2 (510 eV, lengths × 1.0138) and RPBE+D4 (510 eV, lengths × 0.998). Neighbours are an element's atoms up to 1.25 times as far as its nearest. A segregation energy is a form's energy less that of the guest's lowest form in the perfect crystal, so a negative one means that the interface binds it. Whether the guest would dissolve or precipitate isn't tested.", "known_errors": "In our tests on 6 cases at interfaces, twice the area moved the lowest segregation energy by 0.04 eV on average (8% of the mean size, and at most 0.11 eV), and the change in the work of separation by 0.07 eV on average (8% of the mean size, and at most 0.18 eV). Harder searches on other potentials found a form over 0.05 eV lower, in the bulk or at the interface, in none of 20 random cases, and on the faces in 4 of 20. None of those tests had a compound wire or SiO2. ", "lab_check": "Too few measurements could be compared to pass or fail our segregation energies at interfaces. Against the only one, a loosely measured enthalpy at Al's interface with Al₂O₃, r²SCAN bound the guest too weakly, by 57% of the measured size.", "clean_interface": {"method": "r²SCAN+rVV10", "surface_cells_of_wire_and_partner": [12, 13], "angle_between_their_shortest_lattice_vectors_deg": 16.1, "wire_strain_percent": 0, "partner_principal_strains_percent": [-1.5, -1.5], "wire_thickness_A": 15.5, "partner_thickness_A": 6.6, "wire_atoms_in_a_full_layer": 12, "wire_atoms_added_at_the_interface": 0, "wires_outer_layers": [{"atoms": 12, "spacing_from_the_partners_first_layer_A": 3.26}], "pairs_across_the_interface": {"Cu-C": {"shortest_A": 3.28}}, "work_of_separation_J_m2": 0.49, "work_of_parting_one_layer_within_the_wire_J_m2": 3.25, "found_by": "learned potentials' searches over translations and the number of the wire's atoms, with the lowest forms relaxed in r²SCAN+rVV10. The orientation and termination were chosen, and the interface was kept sharp."}, "in_the_perfect_crystal": [{"form": "in place of Cu", "r²SCAN+rVV10": {"site_without_the_guest": {"neighbours": "12 Cu at a mean 2.52 Å", "Voronoi_volume_A3": 11.3}, "guest_off_that_site_A": 0.34, "guest_to_neighbours_A": {"Cu": [2.3, 2.33, 2.33, 2.36, 2.54, 2.54, 2.58, 2.59, 2.75, 2.77, 2.77, 2.79]}, "guest_Voronoi_volume_A3": 11.5, "largest_move_of_the_host_A": 0.04, "guest_Bader_charge_e": -0.75}}, {"form": "interstitial", "r²SCAN+rVV10": {"nearest_site_of_the_clean_cell_A": 1.54, "guest_to_neighbours_A": {"Cu": [1.91, 1.91, 1.92, 1.92]}, "guest_Voronoi_volume_A3": 9.7, "largest_move_of_the_host_A": 0.38, "guest_Bader_charge_e": -0.76, "above_the_lowest_eV": 0.96}}], "at_the_interface": [{"form": "interstitial, 0.5 Å from the plane", "such_places_per_nm2": 1.52, "r²SCAN+rVV10": {"nearest_site_of_the_clean_cell_A": 1.84, "guest_to_neighbours_A": {"Cu": [1.99, 1.99, 2.0], "C": [2.65, 2.66, 2.67, 2.7, 2.7, 2.72]}, "guest_Voronoi_volume_A3": 12.4, "largest_move_of_the_host_A": 0.19, "guest_Bader_charge_e": -0.74, "segregation_energy_eV": -2.08}}, {"form": "interstitial, 0.5 Å from the plane", "such_places_per_nm2": 4.56, "r²SCAN+rVV10": {"nearest_site_of_the_clean_cell_A": 1.82, "guest_to_neighbours_A": {"Cu": [1.99, 1.99, 2.0], "C": [2.46, 2.62, 2.62, 2.91, 2.92, 3.06]}, "guest_Voronoi_volume_A3": 12.7, "largest_move_of_the_host_A": 0.23, "guest_Bader_charge_e": -0.74, "segregation_energy_eV": -2.06}}, {"form": "interstitial, 0.5 Å from the plane", "such_places_per_nm2": 4.56, "r²SCAN+rVV10": {"nearest_site_of_the_clean_cell_A": 1.8, "guest_to_neighbours_A": {"Cu": [1.98, 1.99, 2.01], "C": [2.5, 2.58, 2.66, 2.82, 2.89, 2.97]}, "guest_Voronoi_volume_A3": 12.6, "largest_move_of_the_host_A": 0.26, "guest_Bader_charge_e": -0.74, "segregation_energy_eV": -2.06}}, {"form": "interstitial, 0.5 Å from the plane", "such_places_per_nm2": 1.52, "r²SCAN+rVV10": {"nearest_site_of_the_clean_cell_A": 1.83, "guest_to_neighbours_A": {"Cu": [1.99, 1.99, 2.0], "C": [2.39, 2.7, 2.71, 2.72]}, "guest_Voronoi_volume_A3": 12.9, "largest_move_of_the_host_A": 0.24, "guest_Bader_charge_e": -0.74, "segregation_energy_eV": -2.06}}, {"form": "interstitial, 0.5 Å from the plane", "such_places_per_nm2": 4.56, "r²SCAN+rVV10": {"nearest_site_of_the_clean_cell_A": 1.83, "guest_to_neighbours_A": {"Cu": [1.99, 1.99, 2.0], "C": [2.46, 2.48, 2.88, 2.91, 2.96, 2.99]}, "guest_Voronoi_volume_A3": 12.8, "largest_move_of_the_host_A": 0.25, "guest_Bader_charge_e": -0.74, "segregation_energy_eV": -2.05}}, {"form": "interstitial, 0.5 Å from the plane", "such_places_per_nm2": 1.52, "r²SCAN+rVV10": {"nearest_site_of_the_clean_cell_A": 1.82, "guest_to_neighbours_A": {"Cu": [1.99, 2.0, 2.0], "C": [2.39, 2.66, 2.73, 2.74]}, "guest_Voronoi_volume_A3": 12.9, "largest_move_of_the_host_A": 0.27, "guest_Bader_charge_e": -0.74, "segregation_energy_eV": -2.03}}], "lowest_form": {"segregation_energy_eV": {"r²SCAN+rVV10": -2.08, "rev-vdW-DF2": -1.83, "RPBE+D4": -2.08}, "agreement": "The methods agree on the sign. In r²SCAN+rVV10, rev-vdW-DF2 and RPBE+D4 the interface binds the guest. They span 0.25 eV, or 12% of the largest."}, "cohesion": {"method": "The cell is parted between its two materials by 13 Å of vacuum, with a dipole correction, and relaxed. The change in the work of separation is the guest's energy on the faces less that in its lowest form at the interface (Rice and Wang's measure), so a positive one strengthens it and a negative one embrittles it. This is ideal brittle parting, with no plasticity, and it matters only as far as the guest gathers there. r²SCAN+rVV10 relaxed 4 of the potential's forms on the faces. The two materials stay joined at the cell's second interface.", "lab_check": "This sort missed its lab check, of the sign of a guest's effect on adhesion. With the guest in the lowest form that counted on either face, r²SCAN (in some cases r²SCAN+rVV10) had the right sign in 12 of 13 cases where it lowers a measured adhesion, and in 6 of 11 where it raises one (3 of 11 before we found values on oxides' faces unsound, and stopped counting them). With the guest kept on the wire's face those were 9 of 13 and 9 of 11. Most of the measurements are loose, and a bare face can be far more reactive than a real one.", "with_the_guest_on_the_face_of_the_wire": {"form": "added, 1.4 Å beyond the outermost plane of the face of Cu", "r²SCAN+rVV10": {"guest_to_neighbours_A": {"Cu": [2.05, 2.05, 2.05]}, "largest_move_of_the_host_A": 0.11, "guest_Bader_charge_e": -0.72, "change_in_work_function_eV": 0.2, "segregation_energy_eV": -2.49}, "change_in_work_of_separation_eV_per_guest": {"r²SCAN+rVV10": -0.41, "rev-vdW-DF2": -0.36, "RPBE+D4": -0.72}, "at_this_coverage": {"r²SCAN+rVV10": {"J_m2": -0.1, "percent_of_the_clean_work": -20.4}}, "agreement": "The methods agree on the sign. In r²SCAN+rVV10, rev-vdW-DF2 and RPBE+D4 it lowers the work of separation of the interface. They span 0.36 eV, or 50% of the largest."}, "with_the_guest_on_the_face_of_the_other_material": {"form": "added, 2.0 Å beyond the outermost plane of the face of C", "r²SCAN+rVV10": {"guest_to_neighbours_A": {"C": [1.52]}, "largest_move_of_the_host_A": 0.52, "guest_Bader_charge_e": -0.59, "change_in_work_function_eV": 1.46, "segregation_energy_eV": 0.03}, "change_in_work_of_separation_eV_per_guest": {"r²SCAN+rVV10": 2.1, "rev-vdW-DF2": 1.86, "RPBE+D4": 1.48}, "at_this_coverage": {"r²SCAN+rVV10": {"J_m2": 0.51, "percent_of_the_clean_work": 104.3}}, "agreement": "The methods agree on the sign. In r²SCAN+rVV10, rev-vdW-DF2 and RPBE+D4 it raises the work of this parting, which isn't the easiest. They span 0.62 eV, or 30% of the largest."}}, "structure": {"about": "The lowest form at the interface, relaxed in r²SCAN+rVV10, in Å, from the guest outwards. The interface is normal to z.", "cell": [[7.552, 4.36, 0.0], [-7.552, 4.36, 0.0], [0.0, 0.0, 22.1]], "atoms": "F 0.00 0.00 0.00; Cu 1.37 0.79 -1.21; Cu -1.37 0.79 -1.22; Cu 0.00 -1.58 -1.22; C 1.28 0.33 2.30; C 0.89 -1.02 2.29; C 0.31 1.33 2.29; C -0.46 -1.35 2.29; C -1.04 1.00 2.28; C -1.43 -0.35 2.28; Cu 0.00 2.94 -1.20; Cu -2.54 -1.47 -1.20; Cu 2.55 -1.47 -1.20; C 2.63 0.66 2.22; C 1.86 -2.02 2.21; Cu 0.00 1.45 -3.22; Cu 1.26 -0.72 -3.22; Cu -1.25 -0.73 -3.22; C 0.70 2.67 2.21; C -0.85 -2.69 2.21; C -2.01 2.00 2.21; C -2.78 -0.68 2.20; Cu -3.80 0.73 -1.17; Cu 3.80 0.73 -1.17; C 3.60 -0.35 2.19; C 3.02 2.00 2.18; C 3.22 -1.69 2.18; C 2.05 3.01 2.17; C 1.47 -3.36 2.17; C -0.27 3.68 2.18; C 0.12 -3.70 2.18; C -1.63 3.34 2.18; C -2.21 -3.03 2.18; Cu -2.52 1.46 -3.21; Cu 2.53 1.46 -3.21; Cu 0.00 -2.92 -3.21; C -3.37 1.67 2.18; C -3.75 0.33 2.17; C -3.17 -2.02 2.18; Cu -3.77 -0.72 -3.21; Cu -1.26 3.62 -3.21; Cu 1.27 3.62 -3.21; Cu -2.50 -2.91 -3.21; Cu 2.51 -2.91 -3.21; Cu 3.77 -0.72 -3.21; Cu 0.00 0.00 -5.26; Cu -5.02 -1.43 -1.17; Cu 5.02 -1.43 -1.17; C 4.96 -0.01 2.17; C 0.00 0.00 5.42; C -5.11 -0.01 2.15; C 0.39 1.34 5.43; C -1.36 -0.34 5.43; C 0.97 -1.01 5.43; Cu 1.26 2.18 -5.26; Cu -1.26 2.17 -5.26; Cu 2.52 0.00 -5.26; Cu 1.26 -2.18 -5.26; Cu -2.52 0.00 -5.26; Cu -1.26 -2.18 -5.26; C -0.58 2.34 5.43; C 1.74 1.67 5.43; C -2.32 0.67 5.43; C 2.32 -0.68 5.43; C -1.74 -1.68 5.43; C 0.58 -2.35 5.43; C -1.94 2.01 5.43; C 2.71 0.67 5.43; C -0.78 -2.69 5.43; Cu -6.28 0.70 -1.17; Cu 6.28 0.70 -1.17; C -0.19 3.69 5.44; C 2.13 3.01 5.44; C -3.68 0.33 5.44; C 3.29 -1.68 5.44; C -3.10 -2.02 5.44; C 1.55 -3.36 5.44; Cu 0.00 4.36 -5.24; Cu 3.78 2.18 -5.24; Cu -3.78 2.18 -5.24; C 4.07 1.00 5.44; C -4.07 -1.01 5.44; Cu -5.04 0.00 -5.24; Cu 5.03 0.00 -5.24; C -4.65 1.34 5.44; C 4.65 -1.35 5.44; C 5.03 0.00 5.44; Cu -1.26 0.72 -7.30; Cu 1.26 0.73 -7.30; Cu 0.00 -1.46 -7.30; Cu 0.00 2.91 -7.30; Cu -2.52 -1.46 -7.29; Cu 2.52 -1.46 -7.30; Cu -3.78 0.73 -7.29; Cu 3.78 0.73 -7.29; C -6.39 -0.34 5.44; C 6.39 0.33 5.44; Cu 1.26 0.72 8.70; Cu -1.26 0.72 8.70; Cu 0.00 -1.46 8.70; Cu -5.03 -1.45 -7.29; Cu 5.03 -1.45 -7.29; Cu 0.00 2.90 8.70; Cu 2.52 -1.46 8.70; Cu -2.52 -1.46 8.70; Cu -1.26 -0.73 -9.34; Cu 0.00 1.45 -9.34; Cu 1.26 -0.73 -9.34; Cu 2.51 2.90 8.70; Cu -2.52 2.90 8.70; Cu 3.78 0.72 8.70; Cu -3.78 0.72 8.70; Cu -6.29 0.72 -7.29; Cu 6.29 0.72 -7.29; Cu -2.52 1.45 -9.34; Cu 0.00 -2.91 -9.34; Cu 2.52 1.45 -9.34; Cu -3.77 -0.73 -9.34; Cu -1.26 3.63 -9.34; Cu -2.51 -2.91 -9.34; Cu 3.78 -0.73 -9.34; Cu -5.03 1.45 -9.34; Cu 0.00 0.00 10.73; Cu 6.29 0.72 8.70; Cu -6.29 0.72 8.70; Cu -1.26 2.18 10.72; Cu 2.52 0.00 10.72; Cu 1.26 2.18 10.72; Cu -2.52 0.00 10.72; Cu -1.26 -2.19 10.72; Cu 1.26 -2.19 10.72; Cu -6.29 -0.73 -9.34; Cu 0.00 4.36 10.72; Cu 3.77 2.18 10.72; Cu -3.78 2.18 10.72; Cu 5.03 0.00 10.72; Cu -5.04 0.00 10.72"}, "run_times": ["r²SCAN+rVV10 stresses of the perfect crystal, for its lattice, in the DFT code (1 atoms): 5 s on 16 vCPUs (AMD EPYC).", "relaxations with the learned potential PET-MAD, which propose the guest's sites, 4 runs (108 to 136 atoms): 144 to 327 s each on 16 vCPUs (AMD EPYC).", "r²SCAN+rVV10 relaxation, 16 runs (108 to 137 atoms): 142 to 3,210 s each on 8 vCPUs (AMD EPYC, Intel Xeon).", "r²SCAN+rVV10 single point, with a search for lower electronic states, in the DFT code, 4 runs (108 to 136 atoms): 601 to 1,318 s each on 16 vCPUs (AMD EPYC 9755, Intel Xeon).", "rev-vdW-DF2 stresses of the perfect crystal, for its lattice, in the DFT code (1 atoms): 6 s on 16 vCPUs (AMD EPYC).", "rev-vdW-DF2 single point, with a search for lower electronic states, in the DFT code, 4 runs (108 to 137 atoms): 354 to 631 s each on 16 vCPUs (AMD EPYC, Intel Xeon).", "RPBE+D4 stresses of the perfect crystal, for its lattice, in the DFT code (1 atoms): 6 s on 16 vCPUs (AMD EPYC).", "RPBE+D4 single point, with a search for lower electronic states, in the DFT code, 4 runs (108 to 137 atoms): 322 to 840 s each on 16 vCPUs (AMD EPYC, Intel Xeon).", "r²SCAN+rVV10 single point, with a search for lower electronic states, in the DFT code, 10 runs (136 to 137 atoms): 43 to 160 s each on one H100.", "r²SCAN+rVV10 relaxation (136 atoms): 2,115 s on 16 vCPUs (Intel Xeon).", "r²SCAN+rVV10 relaxation, 7 runs (135 to 137 atoms): 15 to 50 s each on one H100.", "rev-vdW-DF2 single point, with a search for lower electronic states, in the DFT code, 3 runs (136 to 137 atoms): 30 to 39 s each on one H100.", "RPBE+D4 single point, with a search for lower electronic states, in the DFT code, 3 runs (136 to 137 atoms): 29 to 42 s each on one H100."]}